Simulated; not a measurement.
{"formula": "LiY2AgTe4", "space_group": "P2/m", "property": "Bader charges", "method": {"name": "r²SCAN+rVV10, with Bader's analysis of the density", "program": "our DFT code", "known_error": "In our tests on over 100 crystals, our DFT code's and VASP's mean charges of an element differed by 0.01 e in the median, and by about 0.3 e at most, in perchlorates, where our DFT code's match a calculation with all the electrons."}, "notes": ["Sites are numbered by element in the order of the structure's list, and are given only where an element's atoms differ by 0.05 e or more.", "A Bader charge is not an oxidation state: in a salt it's usually smaller, and in an alloy it also counts how the atoms share the space.", "Our own script averages the atoms' charges, and gives any maximum of the density on a bond between two like atoms of a non-metal or metalloid to those atoms.", "The values leave out spin–orbit coupling.", "The remaining notes are on the crystal's structure and ground state.", "r²SCAN+rVV10 puts Cu's and Ag's filled d levels too high, so such a compound's gap is typically 0.6 to 1.1 eV too narrow, and can close.", "With spin–orbit coupling a gap in r²SCAN+rVV10 is usually too narrow, so it needn't be nearer the real one than the gap without."], "structure": {"cell": {"a": 7.449, "b": 4.347, "c": 7.527, "beta": 109.89}, "sites": [["Li", "1a", 0, 0, 0], ["Ag", "1f", 0, 0.5, 0.5], ["Y", "1e", 0.5, 0.5, 0], ["Y", "1g", 0.5, 0, 0.5], ["Te", "2m", 0.245, 0, 0.7485], ["Te", "2n", 0.2458, 0.5, 0.2468]], "relaxed_in": "r²SCAN+rVV10", "starting_structure": "a calculated one from the Alexandria database"}, "values": {"mean_charges_e": {"Li": 0.91, "Ag": 0.32, "Y": 1.86, "Te": -1.24}, "charges_of_unlike_sites_e": {"Te1": -1.19, "Te2": -1.29}, "mean_basin_volumes_Å3": {"Li": 4.3, "Ag": 20.8, "Y": 16.4, "Te": 42.8}}, "ground_state": {"method": "r²SCAN+rVV10", "program": "our DFT code", "energy_above_hull_meV_per_atom": 33, "magnetic_order": "none"}, "run_times": {"this_property": ["Our DFT code, r²SCAN+rVV10 single point with Bader charges (8 atoms, 168 k-points): 44 s on 4 vCPUs (Intel Xeon)."]}}